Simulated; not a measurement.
{"formula": "RbAgSeCl6", "space_group": "P312", "property": "spin–orbit splittings at the band edges", "method": {"name": "r²SCAN with spin–orbit coupling", "program": "dft", "known_error": "In our tests on 11 semiconductors with no atom heavier than tellurium, r²SCAN's split-off energies were typically 5% under the measured ones (in Carrier and Wei, arXiv:cond-mat/0403409), while its gaps are usually too narrow, and its spin splittings have had only one test against measurement (Sakano et al., arXiv:1205.3005)."}, "notes": ["The bands, and so the gap, were made self-consistent with spin–orbit coupling, with no atom moved.", "Coordinates of k are in the reciprocal axes of the conventional cell.", "The remaining notes are on the crystal's structure and ground state.", "r²SCAN+rVV10 puts Cu's and Ag's filled d levels too high, so such a compound's gap is typically 1 to 2 eV too narrow, and can close."], "values": {"r²SCAN_gap_without_the_coupling_eV": 2.22, "r²SCAN_gap_with_the_coupling_eV": 2.05, "valence_top_at": "near k = (0, 0, 0.42)", "conduction_bottom_at": "near k = (0.33, 0.33, 0.25)", "valence_spin_splitting_meV": 17, "valence_spin_splitting_coefficient_α_eV_Å": 0.12, "conduction_spin_splitting_meV": 180}, "structure": {"cell": {"a": 6.798, "c": 6.816}, "sites": [["Rb", "1a", 0, 0, 0], ["Ag", "1d", "1/3", "2/3", 0.5], ["Se", "1f", "2/3", "1/3", 0.5], ["Cl", "6l", 0.3873, 0.0331, 0.7063]], "relaxed_in": "r²SCAN+rVV10", "starting_structure": "a calculated one from the Alexandria database"}, "ground_state": {"method": "r²SCAN+rVV10", "program": "dft", "energy_above_hull_meV_per_atom": 84, "magnetic_order": "none"}, "notes_on_the_results": {"notes": ["Without the coupling, neither edge is a threefold level that lies clear of the other bands, so no split-off energy is given.", "Spins at the valence edge: the band's two branches lie 17 meV apart. The edge lies 0.077 Å⁻¹ from A, where time reversal makes them meet, and 6.4 meV higher than the band there. Near A they part by 2αk, with a linear coefficient α of 0.12 eV Å along [0 0 1] and next to nothing across it. The spins keep mostly to one axis, along [0 0 1]. Their component along it makes up 100% of their squared length, with each direction of k weighted by its splitting squared. But the spin–orbit field that splits the branches keeps less to one axis than the spins do, since they follow it more fully along some axes than along others. The field's share, which is the largest α² over the sum of α² along α's three principal axes, is 93%, and counts as the overall share. Rashba's pattern makes up 0% of the spins' squared length, with the same weights.", "Spins at the conduction edge: the band's two branches lie 177 meV apart, with their spins along [0 0 1]. The edge is a valley away from the k-points at which time reversal makes them meet, so it has no linear coefficient. Of such points the band comes nearest to the edge at A, 55 meV higher, near which its branches part by 2αk, with α of 0.14 eV Å across [0 0 1] and 0.11 along it.", "The remaining notes are on the crystal's structure and ground state.", "The crystal's relaxation began in space group C2 with 9 atoms in the primitive cell, and ended within 0.03 Å of the higher symmetry of space group P312."]}, "run_times": {"this_property": ["r²SCAN single point, 2 runs (9 atoms): 12 s (36 k-points) and 29 s (144 k-points) on 4 vCPUs (Intel Xeon).", "r²SCAN single point with band energies, 3 runs (9 atoms, 36 k-points): from 14 s (bands at 11 k-points) to 29 s (bands at 80 k-points) on 4 vCPUs (Intel Xeon), summing to 61 s.", "r²SCAN+SOC single point with band energies (9 atoms, 36 k-points, with a search for the band edges over many further k-points): 40 s on 16 vCPUs (Intel Xeon).", "Together these used 17 vCPU-minutes."]}}